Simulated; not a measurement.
{"formula": "La2TiRh4Sb3", "space_group": "P-4m2", "property": "plasma frequency and Fermi velocity", "method": {"name": "r²SCAN", "program": "The DFT code and BoltzTraP2 26.3.1", "known_error": "In our tests on 28 metals, its plasma frequencies missed the measured ones by 13% in the median and were mostly too high, most of all in the magnets Fe and FeSn, at 1.7 and 2.6 times the measured."}, "notes": ["BoltzTraP2 interpolated the bands from 252 irreducible k-points. The sums over the Fermi surface are at 300 K, without spin–orbit coupling. The plasma frequency is Drude's, unscreened. All electrons are taken to have one mean free path λ, which isn't calculated. Correlations that make electrons heavier are left out.", "These are the figures of the magnetic order that is given, and can change much with that order.", "The remaining notes are on the crystal's structure and ground state.", "r²SCAN can give a metal moments that are too large, or that the real one lacks, and can choose the wrong order."], "caution": "The crystal's structure or ground state is in some doubt; see the notes after the results.", "values": {"plasma_frequency_eV": 2.6, "rms_fermi_velocity_1e5_m_per_s": 2.99, "resistivity_times_mean_free_path_1e-16_ohm_m2": 23.6, "lowest_plasma_frequency_eV": 2.13, "highest_plasma_frequency_eV": 2.81, "resistivity_times_mean_free_path_along_best_axis_1e-16_ohm_m2": 19.6, "resistivity_times_mean_free_path_along_worst_axis_1e-16_ohm_m2": 39.7, "spin_polarisation_of_current_percent": 6}, "structure": {"cell": {"a": 4.407, "c": 10.875}, "sites": [["La", "2g", 0, 0.5, 0.2508], ["Ti", "1a", 0, 0, 0], ["Rh", "1c", 0.5, 0.5, 0.5], ["Rh", "1d", 0, 0, 0.5], ["Rh", "2g", 0, 0.5, 0.8725], ["Sb", "1b", 0.5, 0.5, 0], ["Sb", "2g", 0, 0.5, 0.6333]], "relaxed_in": "r²SCAN", "starting_structure": "a calculated one from the Alexandria database"}, "ground_state": {"method": "r²SCAN", "program": "dft", "energy_above_hull_meV_per_atom": 67, "magnetic_order": "ferromagnetic", "kind_of_order_is_decided_in_this_method": false}, "notes_on_the_results": {"notes": ["The plasma frequency is 2.81 eV in the ab plane and 2.13 along c, with a root mean square of 2.60.", "The resistivity times λ is 19.6 × 10⁻¹⁶ Ω m² in the ab plane and 39.7 along c, with a harmonic mean of 23.6.", "The mean plasma frequency is 1.90 eV for the majority spin and 1.78 eV for the minority spin, which add in squares. In these sums the two spins have 0.41 and 0.20 states per eV and atom, with root-mean-square velocities of 2.67 and 3.55 × 10⁵ m/s. With one relaxation time, the current's spin polarisation is 6%, in favour of the majority spin.", "The remaining notes are on the crystal's structure and ground state.", "The magnetic order is undecided, since the lowest states are too close to rank with confidence."]}, "run_times": {"this_property": ["r²SCAN single point with band energies, 5 runs (10 atoms, 512 k-points, spin-polarised): from 35 s (bands at 50 k-points) to 94 s (bands at 320 k-points) on 16 vCPUs (AMD EPYC), summing to 4.8 min.", "BoltzTraP2, band interpolation and Boltzmann transport, 3 runs (10 atoms, 14 bands): from 4 s (50 irreducible k-points) to 4 s (252 irreducible k-points) on 4 vCPUs (AMD EPYC), summing to 12 s.", "Together these used 78 vCPU-minutes."]}}